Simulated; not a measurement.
{"formula": "Y2CuGe", "space_group": "P2_1/m", "property": "orbital make-up of the electronic states", "method": {"name": "r²SCAN, with Löwdin's projections of the states", "program": "our DFT code", "known_error": "In our tests on 61 crystals, our DFT code and VASP agreed within 0.05 eV on a centre and 1 point on a share nine times in ten, but another choice of orbitals often changes a share by 10 to 60% of itself, and typically moves a centre by 0.1 eV, or by 0.3 for an early metal's d and 0.7 for a metal's p."}, "notes": ["Our DFT code projects the states on free atoms' orbitals, made orthogonal by Löwdin's method, and our own script averages over energy, so counts and shares are approximate.", "A shell's centre is the mean energy of the middle 80% of its filled states, over all its element's atoms, and its marks are the means around their 10% and 90% points. Its count includes its share of the bonds, so a formally empty shell has one too.", "Energies are from the Fermi level, and states are counted down to −12 eV, or −17 for Y 4d, Ge 4s and Ge 4p. A shell may have gaps between its marks, so its centre is a mean and needn't be a level. Weight in a distant band can pull a mark far out, and the centre too.", "Densities of states are of both spins, and are converged to about 5%, except beside narrow peaks and in dips. Those at the Fermi level are averaged over about 0.1 eV, so beside a steep edge they take in its tail.", "The rest of the states lies in shells that aren't named, such as most elements' outer s, or in no orbital, as between the atoms. Most metals' empty p shells aren't projected on, so their neighbours' counts and shares take in part of that weight.", "The d shell of Y is wide enough to take in part of the neighbours' states, so its weight in the filled states and at the Fermi level can be too high.", "The remaining notes are on the crystal's structure and ground state.", "r²SCAN can give a metal moments that are too large, or that the real one lacks, and can choose the wrong order."], "structure": {"cell": {"a": 5.883, "b": 4.154, "c": 7.767, "beta": 109.48}, "sites": [["Y", "2e", 0.2062, 0.25, 0.4152], ["Y", "2e", 0.2147, 0.25, 0.9387], ["Cu", "2e", 0.628, 0.25, 0.7797], ["Ge", "2e", 0.6506, 0.25, 0.2906]], "relaxed_in": "r²SCAN", "starting_structure": "a calculated one from the Alexandria database"}, "values": {"filled_shells": {"Y 4d": {"electrons_per_atom": 2.0, "centre_eV": -1.94, "lower_mark_eV": -5.6, "upper_mark_eV": -0.3}, "Cu 3d": {"electrons_per_atom": 9.7, "centre_eV": -3.34, "lower_mark_eV": -3.7, "upper_mark_eV": -2.7}, "Ge 4s": {"electrons_per_atom": 1.4, "centre_eV": -8.7, "lower_mark_eV": -9.3, "upper_mark_eV": -5.3}, "Ge 4p": {"electrons_per_atom": 3.4, "centre_eV": -2.4, "lower_mark_eV": -4.5, "upper_mark_eV": -0.9}}, "states_at_the_fermi_level_per_eV_per_atom": 0.49, "mean_states_per_eV_per_atom_in_ranges_from_the_fermi_level": {"−1.5 to 0 eV": 0.65, "−0.3 to 0 eV": 0.41, "0 to 0.3 eV": 0.66, "0 to 1.5 eV": 0.71}, "shares_at_the_fermi_level_percent": {"Y 4d": 76, "Ge 4p": 7, "Cu 3d": 4, "Ge 4s": 1, "the rest": 13}, "states_at_the_fermi_level_per_eV_per_atom_of_its_element": {"Y 4d": 0.75, "Cu 3d": 0.072, "Ge 4s": 0.01, "Ge 4p": 0.13}}, "ground_state": {"method": "r²SCAN", "program": "our DFT code", "energy_above_hull_meV_per_atom": 39, "magnetic_order": "ferromagnetic", "kind_of_order_is_decided_in_this_method": false}, "notes_on_the_results": {"notes": ["Within 1.5 eV of the Fermi level the density of states, per eV and atom and averaged over about 0.1 eV, is highest (1.07) at −1.35 eV. It stays above half of that from −1.93 to −0.63 eV, which reaches beyond those 1.5 eV. Within 1.5 eV of the Fermi level it is lowest (0.40) at −0.15 eV."]}, "run_times": {"this_property": ["Our DFT code, r²SCAN single point with density of states (8 atoms, 315 k-points, 1,728-point k-mesh for the density of states, spin-polarised): 2.1 min on 16 vCPUs (Intel Xeon)."]}}